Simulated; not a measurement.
{"formula": "Sc3MoN4", "space_group": "P2/c", "property": "electric field gradients and quadrupole couplings", "method": {"name": "r²SCAN", "program": "dft", "known_error": "In our tests on 74 crystals, none a known magnet or with a U, 83 quadrupole couplings lay typically 10% from the measured ones, but small ones can be far off, and in four salts with nearly degenerate d orbitals Fe's Mössbauer splittings were mostly 1.6 to 3 times too large."}, "notes": ["The gradients are for atoms at rest. Vzz is the tensor's principal value of largest size. A coupling is the size of eQVzz/h, for the isotope's tabulated quadrupole moment Q (Stone, IAEA, INDC(NDS)-0833, 2021). A site's number counts its element's sites in the structure's order.", "The gradients are those of the magnetic state, whose order, uneven filling of the orbitals or slight distortion can give a site a gradient or an asymmetry that the structure's symmetry forbids. Where it makes a site's atoms differ, the largest is given. An NQR line leaves out the hyperfine field of that order, which would split it.", "The remaining notes are on the crystal's structure and ground state.", "r²SCAN can choose the wrong magnetic order, or give one to a crystal that really has none."], "caution": "Some of these results are doubtful; see the notes after them.", "values": {"sites": {"Sc1": {"Vzz_1e21_V_per_m2": 0.83, "asymmetry": 0.86, "Vzz_axis": "towards a neighbouring N", "isotope": "45Sc", "quadrupole_coupling_size_MHz": 4.42, "highest_NQR_line_MHz": 0.872}, "Sc2": {"Vzz_1e21_V_per_m2": -1.13, "asymmetry": 0.05, "Vzz_axis": "towards a neighbouring N", "isotope": "45Sc", "quadrupole_coupling_size_MHz": 6.0, "highest_NQR_line_MHz": 1.29}, "Sc3": {"Vzz_1e21_V_per_m2": -1.12, "asymmetry": 0.6, "Vzz_axis": "at 13° to its shortest bond (to N)", "isotope": "45Sc", "quadrupole_coupling_size_MHz": 5.97, "highest_NQR_line_MHz": 1.23}, "Mo": {"Vzz_1e21_V_per_m2": 2.93, "asymmetry": 0.25, "isotope": "95Mo", "quadrupole_coupling_size_MHz": 1.56, "highest_NQR_line_MHz": 0.462}, "N1": {"Vzz_1e21_V_per_m2": -1.82, "asymmetry": 0.72, "isotope": "14N", "quadrupole_coupling_size_MHz": 0.901, "highest_NQR_line_MHz": 0.839}, "N2": {"Vzz_1e21_V_per_m2": 2.3, "asymmetry": 0.18, "isotope": "14N", "quadrupole_coupling_size_MHz": 1.14, "highest_NQR_line_MHz": 0.903}}}, "structure": {"cell": {"a": 5.455, "b": 6.278, "c": 5.397, "beta": 109.3}, "sites": [["Sc", "2e", 0, 0.1258, 0.25], ["Sc", "2e", 0, 0.6276, 0.25], ["Sc", "2f", 0.5, 0.3768, 0.25], ["Mo", "2f", 0.5, 0.8882, 0.25], ["N", "4g", 0.2493, 0.127, 0.0007], ["N", "4g", 0.2531, 0.3716, 0.4998]], "relaxed_in": "r²SCAN", "starting_structure": "a calculated one from the Alexandria database"}, "ground_state": {"method": "r²SCAN", "program": "dft", "energy_above_hull_meV_per_atom": 0, "magnetic_order": "antiferromagnetic"}, "notes_on_the_results": {"notes": ["Where the asymmetry is near 1, Vzz's sign and axis say little.", "The remaining notes are on the crystal's structure and ground state.", "Without a U, the gap in r²SCAN of a compound with moments on an open d shell can be several times too narrow."]}, "run_times": {"this_property": ["r²SCAN single point with electric field gradients (32 atoms, 105 k-points, spin-polarised): 34 s on 16 vCPUs (AMD EPYC)."]}}